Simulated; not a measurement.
{"formula": "CsTlMo2O8", "space_group": "P-3m1", "property": "orbital make-up of the electronic states", "method": {"name": "r²SCAN, with Löwdin's projections of the states", "program": "our DFT code", "known_error": "In our tests on 61 crystals, our DFT code and VASP agreed within 0.05 eV on a centre and 1 point on a share nine times in ten, but another choice of orbitals often changes a share by 10 to 60% of itself, and typically moves a centre by 0.1 eV, or by 0.3 for an early metal's d and 0.7 for a metal's p."}, "notes": ["Our DFT code projects the states on free atoms' orbitals, made orthogonal by Löwdin's method, and our own script averages over energy, so counts and shares are approximate.", "A shell's centre is the mean energy of the middle 80% of its filled states, over all its element's atoms, and its marks are the means around their 10% and 90% points. Its count includes its share of the bonds, so a formally empty shell has one too.", "What a shell has below the lowest energy that is counted, as in the 2s bands of N, O and F, is left out, so its count can be short.", "Energies are from the valence-band top, and states are counted down to −12 eV, or −17 for Cs 5p and Tl 6s. A shell may have gaps between its marks, so its centre is a mean and needn't be a level. Weight in a distant band can pull a mark far out, and the centre too.", "The shares of the highest filled and the lowest empty state are means over any states that are degenerate with them. Those within 0.3 eV can differ, since a flatter band nearby can outweigh that state.", "The rest of the states lies in shells that aren't named, such as most elements' outer s, or in no orbital, as between the atoms. Most metals' empty p shells aren't projected on, so their neighbours' counts and shares take in part of that weight.", "The empty d shell of Cs isn't projected on, so the other atoms' shares take in part of that weight.", "These states are calculated without spin–orbit coupling, which would split Cs 5p and Tl 6p.", "The remaining notes are on the crystal's structure and ground state.", "In a wide-gap oxide of Ti, V, Nb, Ta, Mo or W, the gap in r²SCAN is typically 0 to 15% below the measured edge of absorption, by our tests."], "caution": "The crystal's structure or ground state is in some doubt; see the notes after the results.", "structure": {"cell": {"a": 5.96, "c": 8.17}, "sites": [["Cs", "1a", 0, 0, 0], ["Tl", "1b", 0, 0, 0.5], ["Mo", "2d", "1/3", "2/3", 0.2669], ["O", "2d", "1/3", "2/3", 0.0564], ["O", "6i", 0.1693, 0.8307, 0.3335]], "relaxed_in": "r²SCAN", "starting_structure": "a calculated one from the Open Quantum Materials Database"}, "values": {"filled_shells": {"Cs 5p": {"electrons_per_atom": 6.0, "centre_eV": -5.25, "lower_mark_eV": -5.3, "upper_mark_eV": -4.3}, "Tl 6s": {"electrons_per_atom": 0.7, "centre_eV": -5.61, "lower_mark_eV": -6.6, "upper_mark_eV": -3.5}, "Tl 6p": {"electrons_per_atom": 0.6, "centre_eV": -3.38, "lower_mark_eV": -4.4, "upper_mark_eV": -1.0}, "Mo 4d": {"electrons_per_atom": 3.4, "centre_eV": -3.1, "lower_mark_eV": -4.4, "upper_mark_eV": -2.4}, "O 2p": {"electrons_per_atom": 4.8, "centre_eV": -1.48, "lower_mark_eV": -4.0, "upper_mark_eV": -0.2}}, "shares_within_0.3_eV_of_the_valence_band_top_percent": {"O 2p": 98, "the rest": 2}, "shares_within_0.3_eV_of_the_conduction_band_bottom_percent": {"Tl 6s": 36, "Mo 4d": 25, "O 2p": 21, "the rest": 17}, "shares_of_the_highest_filled_state_percent": {"O 2p": 99, "the rest": 1}, "shares_of_the_lowest_empty_state_percent": {"Tl 6s": 35, "Mo 4d": 28, "O 2p": 21, "the rest": 15}}, "ground_state": {"method": "r²SCAN", "program": "our DFT code", "energy_above_hull_meV_per_atom": 10, "magnetic_order": "none"}, "notes_on_the_results": {"notes": ["The highest energy at which Cs 5p holds most of the states is −5.18 eV, and the next band begins 1.00 eV above that.", "The remaining notes are on the crystal's structure and ground state.", "The crystal lies 10 meV per atom above another structure of this formula, one built by analogy with a form of CsYMo₂O₈, in space group Pccm."]}, "run_times": {"this_property": ["Our DFT code, r²SCAN single point with density of states (12 atoms, 75 k-points, 847-point k-mesh for the density of states): 15 s on 16 vCPUs (Intel Xeon)."]}}